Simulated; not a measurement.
{"formula": "WSeS", "space_group": "P-3m1", "property": "point defect", "of": {"defect": "Se vacancy"}, "method": {"name": "HSE06 supercell at one k-point, with the atoms held where r²SCAN+rVV10 left them after a search in PBEsol, and corrected for its size", "program": "VASP 6.6.1, with our DFT code for the band gap and the permittivities, and pydefect 0.10.1 for the correction", "known_error": "Seven anion vacancies' levels were 0.5 eV from measured ones on average."}, "notes": ["Charges from +2 to −2 were calculated, in a supercell of 54 atoms whose images lie 9.7 Å apart. There, at one mean-value k-point, away from Γ, VASP relaxed nine defect structures with PBEsol, and then, with r²SCAN+rVV10, the best at each charge that the defect held. A relaxation stops, often at its first step in the second functional, once it is predicted to gain under 4 meV more in the first or 8 meV in the second, and that gain is counted. One that runs out of steps may have up to 50 meV left. The size correction (after Kumagai and Oba) uses a static permittivity of 5.9 to 14.1 by axis."], "caution": "The crystal's structure or ground state is in some doubt; see the notes after the results.", "values": {"host_band_gap_eV": 1.39, "stable_charges": [0, -1], "transition_levels": [{"charges": "0/-1", "above_valence_band_eV": 1.15, "below_conduction_band_eV": 0.24}]}, "structure": {"cell": {"a": 3.234, "c": 12.83}, "sites": [["W", "2d", "1/3", "2/3", 0.2402], ["Se", "2d", "1/3", "2/3", 0.6274], ["S", "2d", "1/3", "2/3", 0.879]], "relaxed_in": "r²SCAN+rVV10", "starting_structure": "a calculated one from the Materials Project"}, "ground_state": {"method": "r²SCAN+rVV10", "program": "our DFT code", "energy_above_hull_meV_per_atom": 11, "magnetic_order": "none"}, "notes_on_the_results": {"notes": ["VASP then ran HSE06 on three of the defect's structures and on the perfect cell, with the atoms held. Those are the states that were stable in r²SCAN or might become so, and the hybrid hasn't tested any other charge. The valence-band top is the perfect cell's highest level, moved by r²SCAN's step from its k-point to the true top, and the gap of 1.4 eV is HSE06's by our DFT code. These values leave out spin–orbit coupling, which narrows the ground state's gap by 0.05 eV.", "As the Fermi level rises through the gap, the defect's charge goes from 0 to −1. (0/−1) lies 1.15 eV above the valence-band top and 0.24 eV below the conduction-band bottom. No positive state was found to be stable in the gap.", "Counting from the valence-band top, the study from r²SCAN+rVV10's energies, in the same gap, has (0/−1) at 1.05 eV.", "At a charge of 0, its 3 nearest W (at first 2.52 Å away) move about 0.05 Å inwards. At a charge of −1, with one unpaired electron and 55% of the atoms' spin on one W, its 3 nearest W (at first 2.52 Å away) move about 0.05 Å inwards.", "The remaining notes are on the crystal's structure and ground state.", "Only estimates put some other structures of this formula higher, so one may still be lower. They rest on stored DFT results in VASP's r²SCAN+rVV10, shifted by a fit to the scale of our DFT code's r²SCAN+rVV10. Only the shift depends on structures that a learned potential relaxed.", "At its size, the gap in r²SCAN+rVV10 is typically 20 to 40% too narrow, by our tests, and can be under half the real one."]}, "run_times": {"this_property": ["Our DFT code, r²SCAN single point, 2 runs (6 atoms): 6 s (98 k-points) and 8 s (432 k-points) on 4 vCPUs (AMD EPYC).", "Our DFT code, r²SCAN single point with band energies, 4 runs (6 atoms): from 5 s (225 k-points, bands at 4 k-points) to 11 s (98 k-points, bands at 96 k-points) on 4 vCPUs (AMD EPYC), summing to 30 s.", "Our DFT code, HSE06 single point with band energies (6 atoms, 225 k-points, bands at 4 k-points): 71 s on 16 vCPUs (Intel Xeon).", "Our DFT code, r²SCAN DFPT Γ-point phonons, permittivity and Born charges with their ground state (6 atoms, 225 k-points, further k-points of its own for the field's response): 32 s on 4 vCPUs (AMD EPYC 9R45).", "pydefect, finite-size charge corrections, 11 runs: 2 s each on 4 vCPUs, summing to 22 s.", "Its runs, timed or not, include those on the perfect crystal, and the semilocal search for the defect's structures."]}}